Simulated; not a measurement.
{"formula": "Ca2MnHfO6", "space_group": "P2_1/c", "property": "effective masses", "method": {"name": "r²SCAN+U without spin–orbit coupling or phonons, as the bare bands' conductivity masses, averaged over each edge's carriers at 300 K", "program": "The DFT code and BoltzTraP2 26.3.1"}, "notes": ["A carrier's mass is the harmonic mean over directions.", "The distance to the next band is the least at one k-point, among the states within 0.1 eV of the edge.", "The moments are held in their order, which a real crystal may have lost at 300 K. Another order, even of nearly the same energy, can halve or double a heavy mass.", "These masses can depend strongly on the U, and with the same U two codes differed by a quarter in one of our tests. Real carriers in such a crystal may hop as small polarons, which are left out.", "The remaining notes are on the crystal's structure and ground state.", "In our tests on oxides, the gap in r²SCAN with a U missed measured ones by 0.5 eV on average, and was about as often too wide as too narrow.", "r²SCAN+U can choose the wrong magnetic order, or give one to a crystal that really has none."], "caution": "Some of these results are doubtful; see the notes after them.", "structure": {"cell": {"a": 5.414, "b": 5.51, "c": 9.392, "beta": 124.86}, "sites": [["Ca", "4e", 0.2388, 0.0438, 0.7489], ["Mn", "2a", 0, 0, 0], ["Hf", "2d", 0.5, 0, 0.5], ["O", "4e", 0.1525, 0.2178, 0.4564], ["O", "4e", 0.2385, 0.6993, 0.4566], ["O", "4e", 0.3222, 0.0228, 0.2394]], "relaxed_in": "r²SCAN+U (U = 1.7 eV on Mn)", "starting_structure": "a calculated one from the Alexandria database"}, "values": {"electron_mass_mₑ": 0.84, "electron_masses_by_direction_mₑ": {"along a": 0.59, "along b": 0.63, "normal to the ab plane": 3.2}, "electron_density_of_states_mass_mₑ": 1.8, "effective_density_of_conduction_states_at_300_K_per_cm3": 6.1e+19, "conduction_bottom_at": "Γ", "distance_to_the_next_conduction_band_of_its_spin_eV": 0.04, "hole_mass_mₑ": 6.7, "hole_masses_by_direction_mₑ": {"normal to the bc plane": 5.8, "along c": 7.1, "along b": 7.4}, "hole_density_of_states_mass_mₑ": 21, "effective_density_of_valence_states_at_300_K_per_cm3": 2.4e+21, "valence_top_at": "Γ", "distance_to_the_next_valence_band_of_its_spin_eV": 0.0}, "ground_state": {"method": "r²SCAN+U", "program": "dft", "energy_above_hull_meV_per_atom": 5, "magnetic_order": "antiferromagnetic"}, "notes_on_the_results": {"notes": ["The interpolation failed our checks on a uniform k-mesh of 240 points, so these masses are from one of 640, with any finer points near the band edges.", "The remaining notes are on the crystal's structure and ground state.", "In rougher runs, whose k-points may differ, another magnetic order has nearly the lowest one's energy, and a gap in r²SCAN+U that is about 0.3 eV wider."], "on_the_method": {"known_error": "We have no test on magnets or on bands as narrow as its holes', whose masses depend strongly on the functional and the U, and whose real carriers often hop as small polarons."}}, "run_times": {"this_property": ["r²SCAN+U single point with band energies, 14 runs (20 atoms, 200 k-points, spin-polarised): from 32 s (bands at 1 k-point) to 1.7 min (bands at 320 k-points) on 16 vCPUs (AMD EPYC), summing to 16 min.", "BoltzTraP2, band interpolation and Boltzmann transport (20 atoms, 24 bands, 649 irreducible k-points): 15 s on 4 vCPUs (Intel Xeon).", "BoltzTraP2, band interpolation and Boltzmann transport (20 atoms, 24 bands, 1,846 irreducible k-points): 46 s on 32 vCPUs (AMD EPYC).", "Together these used 4.7 vCPU-hours."]}}